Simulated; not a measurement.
{"formula": "Ba(N3)2", "space_group": "P2_1/m", "property": "the electronic and static permittivities, Born charges and optical vibrations at Γ", "method": {"name": "the dielectric response, starting from the crystal as relaxed in r²SCAN+rVV10", "program": "our DFT code", "run_in": "r²SCAN+rVV10", "as_run": ["Our DFT code calculated the response to a field by perturbation theory in r²SCAN, and the vibrations at Γ from displacements in r²SCAN+rVV10, for the relaxed crystal."], "by_quantity": ["birefringence: r²SCAN, of the electrons alone, at long wavelengths; in size", "electronic permittivity: r²SCAN", "refractive index: r²SCAN, of the electrons alone, at long wavelengths"], "in_general": "Perturbation theory gives the electronic permittivity and, except in most magnets, the Born charges. Where it can't take the ground state's functional, another stands in. Harmonic vibrations give the ions' part. Against measurements, r²SCAN's electronic permittivity was typically 5% off (HSE06's 2%), at worst 31% high or 66% low, and the top frequency 3%. Across 120 crystals, r²SCAN's static permittivity was typically 4% off below 20, and 21% above. Our DFT code gives the electrons' response and force constants. A repeat uses VASP. Our own scripts take slopes where runs give only forces or Berry phases, impose symmetry and sum rules, find the modes, and apply Gonze and Lee's formulas."}, "notes": ["Our DFT code calculated the response to a field by perturbation theory in r²SCAN, and the vibrations at Γ from displacements in r²SCAN+rVV10, for the relaxed crystal."], "values": {"electronic_permittivity": "2.98 (in r²SCAN)", "static_permittivity": 6.7, "refractive_index": "1.727 (in r²SCAN)", "birefringence": "0.315 (in r²SCAN)", "lowest_optical_vibration_at_Γ_in_cm⁻¹": 43, "highest_vibration_at_Γ_without_the_longitudinal_shift_in_cm⁻¹": 2195, "highest_vibration_at_Γ_with_the_longitudinal_shift_in_cm⁻¹": 2239}, "structure": {"cell": {"a": 5.418, "b": 4.35, "c": 9.554, "beta": 99.38}, "sites": [["Ba", "2e", 0.1713, 0.25, 0.2169], ["N", "2e", 0.1379, 0.25, 0.9034], ["N", "2e", 0.3519, 0.25, 0.8934], ["N", "2e", 0.5643, 0.25, 0.8862], ["N", "2e", 0.7071, 0.25, 0.3312], ["N", "2e", 0.7409, 0.25, 0.4557], ["N", "2e", 0.7743, 0.25, 0.5804]], "relaxed_in": "r²SCAN+rVV10", "starting_structure": "a measured one from the Crystallography Open Database"}, "notes_on_the_results": {"notes": ["Electronic permittivity ε∞, with the ions held: 2.38 along b, and from 3.11 to 3.45 in the plane of a and c, with a mean of 2.98. Well below the gap and above the vibrations, the mean gives a refractive index of 1.727, and the birefringence is 0.315.", "Born charges in e, as means over directions, with their range over an element's sites: Ba +2.88, N −1.56 to +1.36.", "Static permittivity, with the ions free and the cell held: 5.07 along b, and from 7.08 to 7.83 in the plane of a and c, with a mean of 6.66. Of the 3.68 that the ions add to the mean, 1.10 comes from the vibration at 150 cm⁻¹ (kinetic energy 71% N and 29% Ba), 1.08 from that at 127 cm⁻¹ (67% N and 33% Ba) and 0.45 from that at 178 cm⁻¹ (81% N and 19% Ba). The lowest vibration that adds 0.1 or more is at 103 cm⁻¹ (95% N), and adds 0.13. The polar vibrations' mean frequency, weighted by what each adds and taken over inverse squares, is 143 cm⁻¹.", "Optical vibrations at Γ, without the longitudinal shift, run from 43 to 2195 cm⁻¹, and number 39. The lowest one's kinetic energy is 71% Ba and 29% N, and the highest one's 100% N. With the field that a long polar wave brings, the highest frequency in any direction is 2239 cm⁻¹."]}, "run_times": {"this_calculation": ["Our DFT code, r²SCAN+rVV10 finite-difference Γ-point phonons with their ground state (14 atoms, 48 k-points): 7.2 min on 16 vCPUs (Intel Xeon).", "Our DFT code, r²SCAN DFPT permittivity and Born charges with their ground state (14 atoms, 48 k-points): 46 s on 16 vCPUs (Intel Xeon).", "Together these used 2.1 vCPU-hours."]}}